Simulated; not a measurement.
{"formula": "Nb6RuIn", "space_group": "Pm-3", "property": "electron–phonon coupling and superconductivity", "method": {"name": "Harmonic phonons and their coupling to the electrons by linear response in r²SCAN, without spin–orbit coupling, and then the isotropic Eliashberg equations, with an assumed μ* of 0.13, the conventional value (arXiv:cond-mat/9604124), which we take at the phonons' root mean square energy", "program": "dft", "known_error": "In our tests on 39 superconductors it gave 0.3 to 5.5 times the measured transition temperature, and typically 1.3 times, on 20 its λ was typically 1.5 times the value inferred from experiment, and a few metals that hardly superconduct, or don't, got transitions of up to 12 K."}, "notes": ["The mesh of phonons stands for a supercell 16 Å wide. The electrons' smearing of 0.4 eV, with which the phonons were calculated, can hide a weak charge-density wave. For the sums over the Fermi surface, the phonons and their coupling were interpolated onto a much denser mesh.", "Our own script gets the gap at 0 K, which is Δ and not 2Δ, from the isotropic transition by Mitrović's fit, the coherence length from that gap, and the penetration depth from λ and the plasma energy, as means over directions for a crystal without defects."], "caution": "Some of these results are doubtful; see the notes after them.", "structure": {"cell": {"a": 5.218}, "sites": [["Nb", "6f", 0.241, 0, 0.5], ["Ru", "1a", 0, 0, 0], ["In", "1b", 0.5, 0.5, 0.5]], "relaxed_in": "r²SCAN", "starting_structure": "a calculated one, made by putting other elements into a structure from the Materials Project or the Crystallography Open Database and relaxing it with the learned potential PET-OMat"}, "values": {"electron_phonon_coupling_lambda": 0.63, "lambda_by_the_element_that_moves": {"Nb": 0.49, "Ru": 0.08, "In": 0.06}, "three_lowest_branches_share_of_lambda_percent": 14, "most_strongly_coupled_share_of_the_zone_that_gives_half_of_lambda_percent": 47, "superconducting_temperature_K": 3.8, "superconducting_temperature_at_other_mu_star_K": {"0.10": 5.5, "0.16": 2.5}, "superconducting_temperature_anisotropic_K": 4.4, "superconducting_temperature_by_mcmillans_formula_K": 4.1, "superconducting_temperature_by_allen_and_dynes_formula_K": 4.2, "superconducting_gap_meV": 0.59, "gap_spread_percent": 39, "london_penetration_depth_nm": 72, "coherence_length_nm": 72, "sommerfeld_coefficient_with_phonon_enhancement_mJ_per_K2_per_mol_of_formula_units": 23, "states_of_both_spins_at_fermi_level_per_eV_per_atom": 0.76, "plasma_energy_eV": 3.5, "root_mean_square_fermi_speed_1e6_m_per_s": 0.33, "coupling_weighted_logarithmic_mean_phonon_energy_meV": 18, "coupling_weighted_root_mean_square_phonon_energy_meV": 20, "lambda_times_mean_square_phonon_energy_meV2": 250, "phonon_energy_below_which_half_of_lambda_lies_meV": 17, "highest_phonon_energy_meV": 34}, "ground_state": {"method": "r²SCAN", "program": "dft", "energy_above_hull_meV_per_atom": 14, "magnetic_order": "none"}, "notes_on_the_results": {"notes": ["The density of states is averaged over much less than 0.1 eV, and a mean over that range differs from it.", "The anisotropic transition temperature is from equations that let the gap vary over the Fermi surface, and follow the density of states away from the Fermi level. At a quarter of that temperature, the middle 90% of the states at the Fermi level have gaps of 0.54 to 0.80 meV, a spread of 39% of their mean.", "With an eighth of the points on the mesh for the Fermi surface, λ comes out 1% lower, and the transition 0.2 K lower. The full mesh's density of states is within 3% of the converged one. The phonons' own mesh wasn't refined. The phonons were calculated directly at none of the wavevectors that would double the primitive cell, so an instability there could be missed."]}, "run_times": {"this_property": ["r²SCAN single point, 2 runs (8 atoms): 4 s (54 k-points) and 15 s (686 k-points) on 4 vCPUs (Intel Xeon).", "r²SCAN relaxation (8 atoms, 250 k-points, 2 steps): 12 s on 4 vCPUs (Intel Xeon).", "r²SCAN DFPT electron–phonon coupling with its ground state, Boltzmann resistivity and Eliashberg equations (8 atoms, 6×6×6 k-mesh, 3×3×3 q-mesh, 16×16×16 fine k- and q-mesh): 13 min on 60 vCPUs (Intel Xeon).", "Together these used 13 vCPU-hours."]}}